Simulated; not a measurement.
{"formula": "KNa2GaO3", "space_group": "Pnma", "property": "infrared spectrum", "method": {"name": "r²SCAN, from the harmonic vibrations at Γ and the Born charges", "program": "dft", "known_error": "In our tests of r²SCAN on 200 measured infrared and Raman lines of 41 crystals, half of the frequencies were within 1.6% and nine in ten within 7%, soft ones worst, but no intensity was compared with a measurement."}, "notes": ["By symmetry, the optical modes are 11Ag + 7B1g + 11B2g + 7B3g, seen in Raman spectra alone; 13B1u + 9B2u + 13B3u, seen in infrared spectra alone; and 10Au, seen in neither.", "Only a few kinds of bond are examined in naming a mode's motion, so it may also stretch others.", "The lines are at their harmonic, transverse frequencies. Stability away from Γ wasn't calculated. Intensities are areas, averaged over directions and for a mole of the formula as it's written. A relative one has the largest as 100, and is null where symmetry forbids the line. Brackets give the direction of the field that is absorbed. Only the main shares of the kinetic energy are given.", "The remaining notes are on the crystal's structure and ground state.", "The gap in r²SCAN is typically 20 to 30% too narrow, by our tests."], "caution": "Some of these results are doubtful; see the notes after them.", "structure": {"cell": {"a": 6.486, "b": 6.131, "c": 10.15}, "sites": [["K", "4c", 0.1592, 0.25, 0.4653], ["Na", "8d", 0.0108, 0.0095, 0.769], ["Ga", "4c", 0.169, 0.25, 0.0103], ["O", "4a", 0, 0, 0], ["O", "4c", 0.2799, 0.25, 0.1753], ["O", "4c", 0.3289, 0.25, 0.8623]], "relaxed_in": "r²SCAN", "starting_structure": "a calculated one from the Materials Project"}, "values": {"infrared_active_lines": 35, "strongest_line_cm-1": 643, "its_intensity_km_per_mol": 444, "total_intensity_km_per_mol": 2703, "highest_polar_longitudinal_frequency_cm-1": 761, "lines": [{"frequency_cm-1": 47, "symmetry": "Au", "relative_intensity": null, "raman_active": false, "kinetic_energy": "K 64%, O 21%"}, {"frequency_cm-1": 53, "symmetry": "B2u (∥ b)", "relative_intensity": 20, "raman_active": false, "kinetic_energy": "Na 38%, O 36%, K 26%"}, {"frequency_cm-1": 60, "symmetry": "Ag", "relative_intensity": null, "raman_active": true, "kinetic_energy": "K 59%, O 20%"}, {"frequency_cm-1": 76, "symmetry": "B2g", "relative_intensity": null, "raman_active": true, "kinetic_energy": "K 76%, Na 19%"}, {"frequency_cm-1": 78, "symmetry": "B1g", "relative_intensity": null, "raman_active": true, "kinetic_energy": "Na 87%"}, {"frequency_cm-1": 81, "symmetry": "B1u (∥ c)", "relative_intensity": 2, "raman_active": false, "kinetic_energy": "Ga 45%, K 27%, O 26%"}, {"frequency_cm-1": 85, "symmetry": "B3u (∥ a)", "relative_intensity": 3, "raman_active": false, "kinetic_energy": "K 62%, O 24%"}, {"frequency_cm-1": 97, "symmetry": "B2u (∥ b)", "relative_intensity": 0, "raman_active": false, "kinetic_energy": "Na 70%, K 23%"}, {"frequency_cm-1": 105, "symmetry": "B1u (∥ c)", "relative_intensity": 12, "raman_active": false, "kinetic_energy": "K 73%, Ga 16%"}, {"frequency_cm-1": 112, "symmetry": "B3g", "relative_intensity": null, "raman_active": true, "kinetic_energy": "K 74%, Na 23%"}, {"frequency_cm-1": 115, "symmetry": "B1g", "relative_intensity": null, "raman_active": true, "kinetic_energy": "K 62%, Na 27%"}, {"frequency_cm-1": 116, "symmetry": "Au", "relative_intensity": null, "raman_active": false, "kinetic_energy": "Na 70%, O 23%"}, {"frequency_cm-1": 121, "symmetry": "B1g", "relative_intensity": null, "raman_active": true, "kinetic_energy": "Na 52%, K 27%, O 20%"}, {"frequency_cm-1": 121, "symmetry": "B3g", "relative_intensity": null, "raman_active": true, "kinetic_energy": "Na 73%, K 16%"}, {"frequency_cm-1": 122, "symmetry": "Ag", "relative_intensity": null, "raman_active": true, "kinetic_energy": "Na 83%"}, {"frequency_cm-1": 126, "symmetry": "Au", "relative_intensity": null, "raman_active": false, "kinetic_energy": "Ga 49%, Na 30%"}, {"frequency_cm-1": 132, "symmetry": "B3u (∥ a)", "relative_intensity": 2, "raman_active": false, "kinetic_energy": "Na 30%, K 29%, Ga 26%"}, {"frequency_cm-1": 137, "symmetry": "Ag", "relative_intensity": null, "raman_active": true, "kinetic_energy": "O 50%, K 30%"}, {"frequency_cm-1": 143, "symmetry": "B2g", "relative_intensity": null, "raman_active": true, "kinetic_energy": "O 56%, Ga 38%"}, {"frequency_cm-1": 144, "symmetry": "B3u (∥ a)", "relative_intensity": 7, "raman_active": false, "kinetic_energy": "Ga 44%, Na 26%, O 24%"}, {"frequency_cm-1": 145, "symmetry": "B2u (∥ b)", "relative_intensity": 4, "raman_active": false, "kinetic_energy": "O 52%, Na 39%"}, {"frequency_cm-1": 165, "symmetry": "Ag", "relative_intensity": null, "raman_active": true, "kinetic_energy": "K 77%"}, {"frequency_cm-1": 166, "symmetry": "B2g", "relative_intensity": null, "raman_active": true, "kinetic_energy": "K 73%, Ga 21%"}, {"frequency_cm-1": 171, "symmetry": "B2g", "relative_intensity": null, "raman_active": true, "kinetic_energy": "Na 48%, K 27%"}, {"frequency_cm-1": 171, "symmetry": "B3u (∥ a)", "relative_intensity": 0, "raman_active": false, "kinetic_energy": "O 58%, Na 27%"}, {"frequency_cm-1": 172, "symmetry": "B1u (∥ c)", "relative_intensity": 0, "raman_active": false, "kinetic_energy": "Na 47%, O 34%, K 17%"}, {"frequency_cm-1": 182, "symmetry": "B1u (∥ c)", "relative_intensity": 2, "raman_active": false, "kinetic_energy": "K 36%, O 26%, Ga 21%"}, {"frequency_cm-1": 183, "symmetry": "B2u (∥ b)", "relative_intensity": 3, "raman_active": false, "kinetic_energy": "Ga 29%, Na 25%, O 24%"}, {"frequency_cm-1": 184, "symmetry": "Au", "relative_intensity": null, "raman_active": false, "kinetic_energy": "O 71%, K 17%"}, {"frequency_cm-1": 189, "symmetry": "Ag", "relative_intensity": null, "raman_active": true, "kinetic_energy": "Ga 38%, Na 35%, O 25%"}, {"frequency_cm-1": 194, "symmetry": "B3u (∥ a)", "relative_intensity": 33, "raman_active": false, "kinetic_energy": "K 59%, O 22%"}, {"frequency_cm-1": 199, "symmetry": "B3g", "relative_intensity": null, "raman_active": true, "kinetic_energy": "Na 67%, Ga 17%, O 16%"}, {"frequency_cm-1": 202, "symmetry": "Au", "relative_intensity": null, "raman_active": false, "kinetic_energy": "O 59%, Na 30%"}, {"frequency_cm-1": 206, "symmetry": "Ag", "relative_intensity": null, "raman_active": true, "kinetic_energy": "Ga 39%, Na 38%, O 17%"}, {"frequency_cm-1": 212, "symmetry": "B2u (∥ b)", "relative_intensity": 0, "raman_active": false, "kinetic_energy": "O 50%, Na 34%"}, {"frequency_cm-1": 212, "symmetry": "B3g", "relative_intensity": null, "raman_active": true, "kinetic_energy": "Na 63%, Ga 17%"}, {"frequency_cm-1": 219, "symmetry": "B1u (∥ c)", "relative_intensity": 4, "raman_active": false, "kinetic_energy": "O 46%, Na 43%"}, {"frequency_cm-1": 219, "symmetry": "Au", "relative_intensity": null, "raman_active": false, "kinetic_energy": "Na 63%, O 34%"}, {"frequency_cm-1": 225, "symmetry": "B1g", "relative_intensity": null, "raman_active": true, "kinetic_energy": "Na 90%"}, {"frequency_cm-1": 232, "symmetry": "Au", "relative_intensity": null, "raman_active": false, "kinetic_energy": "Na 72%, O 20%"}, {"frequency_cm-1": 240, "symmetry": "B2g", "relative_intensity": null, "raman_active": true, "kinetic_energy": "Ga 41%, O 29%, Na 21%"}, {"frequency_cm-1": 242, "symmetry": "B3u (∥ a)", "relative_intensity": 20, "raman_active": false, "kinetic_energy": "O 48%, Ga 29%, Na 16%"}, {"frequency_cm-1": 245, "symmetry": "Ag", "relative_intensity": null, "raman_active": true, "kinetic_energy": "O 53%, Na 41%"}, {"frequency_cm-1": 246, "symmetry": "B3u (∥ a)", "relative_intensity": 3, "raman_active": false, "kinetic_energy": "Na 73%, O 18%"}, {"frequency_cm-1": 250, "symmetry": "B1g", "relative_intensity": null, "raman_active": true, "kinetic_energy": "Ga 56%, O 39%"}, {"frequency_cm-1": 255, "symmetry": "B2g", "relative_intensity": null, "raman_active": true, "kinetic_energy": "Na 86%"}, {"frequency_cm-1": 256, "symmetry": "B3g", "relative_intensity": null, "raman_active": true, "kinetic_energy": "O 48%, Na 47%"}, {"frequency_cm-1": 262, "symmetry": "B1u (∥ c)", "relative_intensity": 0, "raman_active": false, "kinetic_energy": "Na 58%, O 29%"}, {"frequency_cm-1": 266, "symmetry": "B2g", "relative_intensity": null, "raman_active": true, "kinetic_energy": "Na 72%, Ga 18%"}, {"frequency_cm-1": 274, "symmetry": "B3u (∥ a)", "relative_intensity": 2, "raman_active": false, "kinetic_energy": "Na 61%, O 38%"}, {"frequency_cm-1": 276, "symmetry": "B2u (∥ b)", "relative_intensity": 9, "raman_active": false, "kinetic_energy": "Na 50%, O 49%"}, {"frequency_cm-1": 281, "symmetry": "B1u (∥ c)", "relative_intensity": 2, "raman_active": false, "kinetic_energy": "O 59%, Na 23%, Ga 15%"}, {"frequency_cm-1": 281, "symmetry": "B1g", "relative_intensity": null, "raman_active": true, "kinetic_energy": "O 54%, Na 35%"}, {"frequency_cm-1": 287, "symmetry": "B3g", "relative_intensity": null, "raman_active": true, "kinetic_energy": "O 75%, Na 20%"}, {"frequency_cm-1": 292, "symmetry": "B1u (∥ c)", "relative_intensity": 18, "raman_active": false, "kinetic_energy": "Na 61%, O 23%"}, {"frequency_cm-1": 302, "symmetry": "B2u (∥ b)", "relative_intensity": 98, "raman_active": false, "kinetic_energy": "O 68%, Na 20%"}, {"frequency_cm-1": 306, "symmetry": "B2g", "relative_intensity": null, "raman_active": true, "kinetic_energy": "O 38%, Na 37%, Ga 24%"}, {"frequency_cm-1": 308, "symmetry": "Au", "relative_intensity": null, "raman_active": false, "kinetic_energy": "O 78%"}, {"frequency_cm-1": 310, "symmetry": "B3u (∥ a)", "relative_intensity": 40, "raman_active": false, "kinetic_energy": "O 73%, Na 19%"}, {"frequency_cm-1": 314, "symmetry": "Ag", "relative_intensity": null, "raman_active": true, "kinetic_energy": "Na 47%, Ga 26%, O 22%"}, {"frequency_cm-1": 319, "symmetry": "Ag", "relative_intensity": null, "raman_active": true, "kinetic_energy": "Na 33%, O 31%, Ga 31%"}, {"frequency_cm-1": 329, "symmetry": "B1u (∥ c)", "relative_intensity": 0, "raman_active": false, "kinetic_energy": "O 72%, Na 23%"}, {"frequency_cm-1": 337, "symmetry": "Au", "relative_intensity": null, "raman_active": false, "kinetic_energy": "O 87%"}, {"frequency_cm-1": 338, "symmetry": "B2g", "relative_intensity": null, "raman_active": true, "kinetic_energy": "O 71%"}, {"frequency_cm-1": 341, "symmetry": "B3g", "relative_intensity": null, "raman_active": true, "kinetic_energy": "Ga 56%, O 34%"}, {"frequency_cm-1": 355, "symmetry": "B2u (∥ b)", "relative_intensity": 3, "raman_active": false, "kinetic_energy": "O 98%"}, {"frequency_cm-1": 356, "symmetry": "B1u (∥ c)", "relative_intensity": 46, "raman_active": false, "kinetic_energy": "O 82%, Ga 18%"}, {"frequency_cm-1": 372, "symmetry": "B1g", "relative_intensity": null, "raman_active": true, "kinetic_energy": "O 63%, Ga 30%"}, {"frequency_cm-1": 388, "symmetry": "B3u (∥ a)", "relative_intensity": 0, "raman_active": false, "kinetic_energy": "O 89%"}, {"frequency_cm-1": 601, "symmetry": "B1u (∥ c)", "relative_intensity": 0, "raman_active": false, "kinetic_energy": "O 90%", "motion": "stretches Ga–O"}, {"frequency_cm-1": 604, "symmetry": "B3u (∥ a)", "relative_intensity": 74, "raman_active": false, "kinetic_energy": "O 91%", "motion": "stretches Ga–O"}, {"frequency_cm-1": 639, "symmetry": "B2u (∥ b)", "relative_intensity": 87, "raman_active": false, "kinetic_energy": "O 93%", "motion": "stretches Ga–O"}, {"frequency_cm-1": 640, "symmetry": "Au", "relative_intensity": null, "raman_active": false, "kinetic_energy": "O 93%", "motion": "stretches Ga–O"}, {"frequency_cm-1": 643, "symmetry": "B1u (∥ c)", "relative_intensity": 100, "raman_active": false, "kinetic_energy": "O 82%, Ga 18%", "motion": "stretches Ga–O"}, {"frequency_cm-1": 644, "symmetry": "B2g", "relative_intensity": null, "raman_active": true, "kinetic_energy": "O 80%, Ga 19%", "motion": "stretches Ga–O"}, {"frequency_cm-1": 644, "symmetry": "Ag", "relative_intensity": null, "raman_active": true, "kinetic_energy": "O 80%, Ga 20%", "motion": "stretches Ga–O"}, {"frequency_cm-1": 654, "symmetry": "Ag", "relative_intensity": null, "raman_active": true, "kinetic_energy": "O 94%", "motion": "stretches Ga–O"}, {"frequency_cm-1": 684, "symmetry": "B2g", "relative_intensity": null, "raman_active": true, "kinetic_energy": "O 92%", "motion": "stretches Ga–O"}, {"frequency_cm-1": 686, "symmetry": "B3u (∥ a)", "relative_intensity": 1, "raman_active": false, "kinetic_energy": "O 78%, Ga 21%", "motion": "stretches Ga–O"}, {"frequency_cm-1": 750, "symmetry": "B1u (∥ c)", "relative_intensity": 0, "raman_active": false, "kinetic_energy": "O 98%", "motion": "stretches Ga–O"}, {"frequency_cm-1": 750, "symmetry": "B3u (∥ a)", "relative_intensity": 12, "raman_active": false, "kinetic_energy": "O 98%", "motion": "stretches Ga–O"}]}, "ground_state": {"method": "r²SCAN", "program": "dft", "energy_above_hull_meV_per_atom": 0, "magnetic_order": "none"}, "notes_on_the_results": {"notes": ["The second strongest line, at 302 cm⁻¹, is 98% as strong as the strongest, so a small error could make them change places.", "The Born charges, as means over directions and each element's atoms, are 1.12 for K, 1.00 for Na, 2.50 for Ga and −1.87 for O. A line's dipole needn't follow from the mean Born charges, since their principal values run from −3.20 to −1.30 for O."]}, "run_times": {"this_property": ["r²SCAN DFPT Γ-point phonons, permittivity and Born charges with their ground state (28 atoms, 24 k-points, further k-points of its own for the field's response): 2.5 min on 16 vCPUs (Intel Xeon)."]}}